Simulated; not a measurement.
{"formula": "Pb2MoO3F4", "space_group": "Cc", "property": "electric field gradients and quadrupole couplings", "method": {"name": "r²SCAN", "program": "dft", "known_error": "In our tests on 74 crystals, 83 quadrupole couplings of various elements lay typically 10% from the measured ones, and within 25% four times in five, though small ones can be far off."}, "notes": ["The gradients are for atoms at rest. Vzz is the tensor's principal value of largest size. A coupling is the size of eQVzz/h, for the isotope's tabulated quadrupole moment Q (Stone, IAEA, INDC(NDS)-0833, 2021). A site's number counts its element's sites in the structure's order.", "Spin–orbit coupling is left out, which can move the gradients at and beside Pb. In our tests it moved some heavy elements' by next to nothing, and Bi's in Bi₂Se₃ by over half.", "We haven't compared a gradient at Pb1 and Pb2 with measurement, so the known error doesn't cover it.", "The remaining notes are on the crystal's structure and ground state.", "In a wide-gap oxide of Ti, V, Nb, Ta, Mo or W, the gap in r²SCAN is typically 0 to 15% below the measured edge of absorption, by our tests."], "caution": "Some of these results are doubtful; see the notes after them.", "values": {"sites": {"Pb1": {"Vzz_1e21_V_per_m2": -19.8, "asymmetry": 0.37}, "Pb2": {"Vzz_1e21_V_per_m2": -12.1, "asymmetry": 0.64}, "Mo": {"Vzz_1e21_V_per_m2": 5.87, "asymmetry": 0.12, "isotope": "95Mo", "quadrupole_coupling_size_MHz": 3.12, "highest_NQR_line_MHz": 0.934}, "O1": {"Vzz_1e21_V_per_m2": 3.37, "asymmetry": 0.58, "Vzz_axis": "at 84° to its shortest bond (to Mo)", "isotope": "17O", "quadrupole_coupling_size_MHz": 2.08, "highest_NQR_line_MHz": 0.591}, "O2": {"Vzz_1e21_V_per_m2": 3.89, "asymmetry": 0.54, "Vzz_axis": "at 82° to its shortest bond (to Mo)", "isotope": "17O", "quadrupole_coupling_size_MHz": 2.41, "highest_NQR_line_MHz": 0.688}, "O3": {"Vzz_1e21_V_per_m2": 4.6, "asymmetry": 0.73, "Vzz_axis": "along c (towards a neighbouring Mo)", "isotope": "17O", "quadrupole_coupling_size_MHz": 2.85, "highest_NQR_line_MHz": 0.788}, "F1": {"Vzz_1e21_V_per_m2": 5.79, "asymmetry": 0.92}, "F2": {"Vzz_1e21_V_per_m2": 3.64, "asymmetry": 0.94}, "F3": {"Vzz_1e21_V_per_m2": -5.38, "asymmetry": 0.69}, "F4": {"Vzz_1e21_V_per_m2": 5.07, "asymmetry": 0.64}}}, "structure": {"cell": {"a": 10.951, "b": 9.355, "c": 7.11, "beta": 126.77}, "sites": [["Pb", "4a", 0, 0.1093, 0], ["Pb", "4a", 0.222, 0.2941, 0.7406], ["Mo", "4a", 0.4112, 0.0366, 0.6003], ["O", "4a", 0.0918, 0.4027, 0.2272], ["O", "4a", 0.3002, 0.1801, 0.4271], ["O", "4a", 0.39, 0.0686, 0.8409], ["F", "4a", 0.0024, 0.3334, 0.7557], ["F", "4a", 0.0238, 0.1353, 0.4404], ["F", "4a", 0.2067, 0.0972, 0.9497], ["F", "4a", 0.3455, 0.4394, 0.0999]], "relaxed_in": "r²SCAN", "starting_structure": "a guess, made by putting other elements into another crystal's structure, and relaxing or resizing it with learned potentials"}, "ground_state": {"method": "r²SCAN", "program": "dft", "energy_above_hull_meV_per_atom": 0, "magnetic_order": "none"}, "notes_on_the_results": {"notes": ["By Löwdin's projections, O1's p orbital along the axis of Vzz holds 1.50 electrons, and the two across it 1.56 each on average; O2's p orbital along the axis of Vzz holds 1.51 electrons, and the two across it 1.59 each on average; O3's p orbital along the axis of Vzz holds 1.55 electrons, and the two across it 1.68 each on average. These counts move charge from anions to cations, so they compare only between sites with like neighbours, and to about 0.03 electron. In our tests an imbalance of under 0.2 electron followed the gradient poorly.", "Where the asymmetry is near 1, Vzz's sign and axis say little."]}, "run_times": {"this_property": ["r²SCAN single point with electric field gradients (20 atoms, 144 k-points): 7 s on 16 vCPUs (AMD EPYC).", "r²SCAN single point (20 atoms, 144 k-points): 33 s on 16 vCPUs (Intel Xeon).", "Together these used 11 vCPU-minutes."]}}